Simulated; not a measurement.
{"formula": "Ba3(BO3)As", "space_group": "P6_3/mmc", "property": "point defect", "of": {"defect": "As on O's site"}, "method": {"name": "HSE06 supercell at one k-point, with the atoms held where r²SCAN left them after a search in PBEsol, and corrected for its size", "program": "VASP 6.6.1, with our DFT code for the band gap and the permittivities, and pydefect 0.10.1 for the correction", "known_error": "This sort of defect wasn't checked systematically, but donors' levels deeper than 0.1 eV were 0.3 eV from measured ones on average, and anion vacancies' 0.5 eV; it binds localised holes less deeply than our study in r²SCAN, by up to 2 eV in the widest gaps."}, "notes": ["Charges from +3 to −1 were calculated, in a supercell of 48 atoms whose images lie 9.6 Å apart. There, at one mean-value k-point, away from Γ, VASP relaxed 13 defect structures with PBEsol, and then, with r²SCAN, the best at each charge that the defect held. A relaxation stops, often at its first step in the second functional, once it is predicted to gain under 4 meV more in the first or 8 meV in the second, and that gain is counted. One that runs out of steps may have up to 50 meV left. The size correction (after Kumagai and Oba) uses a static permittivity of 13.6 to 15.2 by axis.", "VASP then ran HSE06 on six of the defect's structures and on the perfect cell, with the atoms held. Those are the states that were stable in r²SCAN or might become so, and the hybrid hasn't tested any other charge. The valence-band top is the perfect cell's highest level, moved by r²SCAN's step from its k-point to the true top, and the gap of 2.3 eV is HSE06's by our DFT code.", "The remaining notes are on the crystal's structure and ground state.", "The gap in r²SCAN is typically 20 to 30% too narrow, by our tests."], "caution": "Some of these results are doubtful; see the notes after them.", "structure": {"cell": {"a": 5.534, "c": 13.914}, "sites": [["Ba", "2b", 0, 0, 0.25], ["Ba", "4f", "1/3", "2/3", 0.6021], ["B", "2c", "1/3", "2/3", 0.25], ["As", "2a", 0, 0, 0], ["O", "6h", 0.4782, 0.9564, 0.25]], "relaxed_in": "r²SCAN", "starting_structure": "a measured one from the Crystallography Open Database"}, "values": {"host_band_gap_eV": 2.29, "stable_charges": [2, 1, -1], "further_charges_may_be_stable": true, "transition_levels": [{"charges": "+2/+1", "above_valence_band_eV": 0.04, "below_conduction_band_eV": 2.26}, {"charges": "+1/-1", "above_valence_band_eV": 0.96, "below_conduction_band_eV": 1.34}]}, "ground_state": {"method": "r²SCAN", "program": "our DFT code", "energy_above_hull_meV_per_atom": 0, "magnetic_order": "none"}, "notes_on_the_results": {"notes": ["As the Fermi level rises through the gap, the defect's charge goes from +2 to +1, then −1. (+2/+1) lies 0.04 eV above the valence-band top and 2.26 eV below the conduction-band bottom. (+1/−1) lies 0.96 eV above the valence-band top and 1.34 eV below the conduction-band bottom. It takes more than one electron at once, but there the charge 0 lies 0.07 eV higher, so near that a negative U isn't shown.", "Counting from the valence-band top, the study from r²SCAN's energies, in the same gap, has (+2/+1) at 0.03 eV; (+1/0) unsettled at 0.78 eV; (0/−1) at 1.04 eV. That study's energy at a charge of 0 isn't plain r²SCAN's, whose self-interaction tends to spread a carrier. The trapped hole's energy is taken from its orbital, as calculated in the same structure without that carrier.", "At a charge of −1, it has 1 B at 1.98 Å, where O had 1 B at 1.39 Å, and lies 1.9 Å off the site. At a charge of +1, it has 1 B at 2.06 Å, where O had 1 B at 1.39 Å, and lies 2.2 Å off the site. At a charge of +2, with one unpaired electron and 53% of the atoms' spin on one As, it has 1 B at 2.08 Å and 1 As at 2.53 Å, where O had 1 B at 1.39 Å, and lies 2.3 Å off the site.", "With self-interaction taken out, the study in r²SCAN traps a hole 1.04 eV from the valence-band top, at a charge of 0. Methods can differ by half an eV or more on such a carrier, even on one structure.", "That near the valence-band top, and at so high a charge, (+2/+1) may not lie in the gap at all, given the error of the correction for the cell's size.", "At a charge of +1 and +2 it has moved so far that it is really an interstitial beside a vacancy. Only the nearest neighbours are listed, so longer bonds may be left out."]}, "run_times": {"this_property": ["Our DFT code, r²SCAN single point (16 atoms, 32 k-points): 8 s on 4 vCPUs (AMD EPYC).", "Our DFT code, HSE06 single point with band energies (16 atoms, 32 k-points, bands at 1 k-point): 52 s on 16 vCPUs (AMD EPYC).", "Our DFT code, r²SCAN single point with band energies (16 atoms, 81 k-points, bands at 4 k-points): 14 s on 4 vCPUs (AMD EPYC).", "Our DFT code, r²SCAN DFPT Γ-point phonons, permittivity and Born charges with their ground state (16 atoms, 50 k-points, further k-points of its own for the field's response): 59 s on 16 vCPUs (AMD EPYC).", "pydefect, finite-size charge corrections, 26 runs: 2 to 3 s each on 4 vCPUs, summing to 61 s.", "Its runs, timed or not, include those on the perfect crystal, and the semilocal search for the defect's structures."]}}